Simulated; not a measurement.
{"formula": "K2TiF6", "space_group": "Fm-3m", "property": "Bader charges", "method": {"name": "r²SCAN, with Bader's analysis of the density", "program": "our DFT code", "known_error": "In our tests on over 100 crystals, our DFT code's and VASP's mean charges of an element differed by 0.01 e in the median, and by about 0.3 e at most, in perchlorates, where our DFT code's match a calculation with all the electrons."}, "notes": ["A Bader charge is not an oxidation state: in a salt it's usually smaller, and in an alloy it also counts how the atoms share the space.", "Our own script averages the atoms' charges, and gives any maximum of the density on a bond between two like atoms of a non-metal or metalloid to those atoms.", "The remaining notes are on the crystal's structure and ground state.", "The gap of a halide in r²SCAN is typically 25 to 35% too narrow, by our tests."], "values": {"mean_charges_e": {"K": 0.92, "Ti": 2.51, "F": -0.72}, "mean_basin_volumes_Å3": {"K": 19.2, "Ti": 6.3, "F": 15.7}}, "structure": {"cell": {"a": 8.245}, "sites": [["K", "8c", 0.25, 0.25, 0.25], ["Ti", "4a", 0, 0, 0], ["F", "24e", 0.2265, 0, 0]], "relaxed_in": "r²SCAN", "starting_structure": "a calculated one from the Materials Cloud three-dimensional crystals database, as copied in the data set Massive Atomic Diversity"}, "ground_state": {"method": "r²SCAN", "program": "our DFT code", "energy_above_hull_meV_per_atom": 30, "magnetic_order": "none"}, "notes_on_the_results": {"notes": ["The remaining notes are on the crystal's structure and ground state.", "The crystal lies 30 meV per atom above another structure of this formula, a measured one (COD 2310962) in space group P-3m1."]}, "run_times": {"this_property": ["Our DFT code, r²SCAN single point with Bader charges (9 atoms, 7×7×7 k-mesh): 7 s on 4 vCPUs (AMD EPYC)."]}}